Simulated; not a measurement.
{"formula": "VCu5Zn4", "space_group": "P4/mmm", "property": "orbital make-up of the electronic states", "method": {"name": "r²SCAN, with Löwdin's projections of the states", "program": "our DFT code", "known_error": "In our tests on 61 crystals, our DFT code and VASP agreed within 0.05 eV on a centre and 1 point on a share nine times in ten, but another choice of orbitals often changes a share by 10 to 60% of itself, and typically moves a centre by 0.1 eV, or by 0.3 for an early metal's d and 0.7 for a metal's p."}, "notes": ["Our DFT code projects the states on free atoms' orbitals, made orthogonal by Löwdin's method, and our own script averages over energy, so counts and shares are approximate.", "A shell's centre is the mean energy of the middle 80% of its filled states, over all its element's atoms, and its marks are the means around their 10% and 90% points. Its count includes its share of the bonds, so a formally empty shell has one too.", "In our tests against measurement (in arXiv:1505.05245 and arXiv:2007.11150), r²SCAN put the d states of Zn and Cd 1.6 to 3.2 eV too high.", "Energies are from the Fermi level, and states are counted down to −12 eV, or −17 for V 3d and Zn 3d. A shell may have gaps between its marks, so its centre is a mean and needn't be a level. Weight in a distant band can pull a mark far out, and the centre too.", "Densities of states are of both spins, and are converged to about 5%, except beside narrow peaks and in dips. Those at the Fermi level are averaged over about 0.1 eV, so beside a steep edge they take in its tail.", "The remaining notes are on the crystal's structure and ground state.", "r²SCAN can give a metal moments that are too large, or that the real one lacks, and can choose the wrong order."], "caution": "Some of these results are doubtful; see the notes after them.", "structure": {"cell": {"a": 2.762, "c": 16.461}, "sites": [["V", "1a", 0, 0, 0], ["Cu", "1d", 0.5, 0.5, 0.5], ["Cu", "2h", 0.5, 0.5, 0.1066], ["Cu", "2h", 0.5, 0.5, 0.3032], ["Zn", "2g", 0, 0, 0.2037], ["Zn", "2g", 0, 0, 0.4019]], "relaxed_in": "r²SCAN", "starting_structure": "a calculated one from the Alexandria database"}, "values": {"filled_shells": {"V 3d": {"electrons_per_atom": 4.0, "centre_eV": -1.54, "lower_mark_eV": -4.0, "upper_mark_eV": -0.3}, "Cu 3d": {"electrons_per_atom": 9.8, "centre_eV": -3.4, "lower_mark_eV": -4.5, "upper_mark_eV": -2.5}, "Zn 3d": {"electrons_per_atom": 10.0, "centre_eV": -7.76, "lower_mark_eV": -8.2, "upper_mark_eV": -7.1}}, "states_at_the_fermi_level_per_eV_per_atom": 0.28, "mean_states_per_eV_per_atom_in_ranges_from_the_fermi_level": {"−1.5 to 0 eV": 0.49, "−0.3 to 0 eV": 0.35, "0 to 0.3 eV": 0.33, "0 to 1.5 eV": 0.29}, "shares_at_the_fermi_level_percent": {"V 3d": 32, "Cu 3d": 13, "Zn 3d": 1, "the rest": 55}, "states_at_the_fermi_level_per_eV_per_atom_of_its_element": {"V 3d": 0.87, "Cu 3d": 0.07, "Zn 3d": 0.005}}, "ground_state": {"method": "r²SCAN", "program": "our DFT code", "energy_above_hull_meV_per_atom": 32, "magnetic_order": "antiferromagnetic"}, "repeats": [{"of": "the analysis of the shells", "report": ["Our own script projected VASP's r²SCAN states of our DFT code's structure on free atoms' orbitals, made orthogonal by Löwdin's method, so counts and shares are approximate.", "Filled states per atom, of the shells that this analysis covers, with their centre, and in brackets their mean energies around the 10% and the 90% mark: V 3d, 4.0 electrons at −1.55 eV (−4.00 to −0.31); Cu 3d, 9.8 electrons at −3.41 eV (−4.47 to −2.53); Zn 3d, 10.0 electrons at −7.77 eV (−8.22 to −7.13).", "Energies are from the Fermi level, and states are counted down to −12 eV, or −17 for V 3d and Zn 3d. A shell may have gaps between its marks, and a little weight in a distant band can pull either one far out."]}, {"of": "the analysis of the Fermi level", "report": ["Our own script projected VASP's r²SCAN states of our DFT code's structure on free atoms' orbitals, made orthogonal by Löwdin's method, so counts and shares are approximate.", "States at the Fermi level, per eV and per atom of each element: V 3d 0.838, Cu 3d 0.067 and Zn 3d 0.005. So the states there are 31% V 3d, 13% Cu 3d, 1% Zn 3d and 56% in other orbitals.", "All the states, of both spins, per eV and atom: 0.268 at the Fermi level. Below it they average 0.348 over 0.3 eV and 0.485 over 1.5 eV, and above it 0.328 and 0.290.", "Within 1.5 eV of the Fermi level, and averaged over about 0.1 eV, that density is highest (0.59) at −0.85 eV, and stays above half of that from −1.88 to −0.03 eV, which reaches beyond those 1.5 eV. It is lowest (0.22) at +0.95 eV."]}], "notes_on_the_results": {"notes": ["Within 1.5 eV of the Fermi level the density of states, per eV and atom and averaged over about 0.1 eV, is highest (0.60) at −0.85 eV. It stays above half of that from −1.88 to −0.03 eV, which reaches beyond those 1.5 eV. Within 1.5 eV of the Fermi level it is lowest (0.23) at +0.95 eV.", "The rest of the states lies in shells that aren't named, such as most elements' outer s, or in no orbital, as between the atoms. At the Fermi level it is so large that the named shells are a poor description. Most metals' empty p shells aren't projected on, so their neighbours' counts and shares take in part of that weight."]}, "run_times": {"this_property": ["Our DFT code, r²SCAN single point with density of states (20 atoms, 243 k-points, 1,156-point k-mesh for the density of states, spin-polarised): 43 s on 16 vCPUs (AMD EPYC)."]}}